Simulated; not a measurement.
{"formula": "Ca6Bi3O", "space_group": "Cmc2_1", "property": "orbital make-up of the electronic states", "method": {"name": "r²SCAN+rVV10, with Löwdin's projections of the states", "program": "our DFT code", "known_error": "In our tests on 61 crystals, our DFT code and VASP agreed within 0.05 eV on a centre and 1 point on a share nine times in ten, but another choice of orbitals often changes a share by 10 to 60% of itself, and typically moves a centre by 0.1 eV, or by 0.3 for an early metal's d and 0.7 for a metal's p."}, "notes": ["Our DFT code projects the states on free atoms' orbitals, made orthogonal by Löwdin's method, and our own script averages over energy, so counts and shares are approximate.", "A shell's centre is the mean energy of the middle 80% of its filled states, over all its element's atoms, and its marks are the means around their 10% and 90% points. Its count includes its share of the bonds, so a formally empty shell has one too.", "What a shell has below the lowest energy that is counted, as in the 2s bands of N, O and F, is left out, so its count can be short.", "Energies are from the Fermi level, and states are counted down to −12 eV, or −17 for Bi 6s. A shell may have gaps between its marks, so its centre is a mean and needn't be a level. Weight in a distant band can pull a mark far out, and the centre too.", "Densities of states are of both spins, and are converged to about 5%, except beside narrow peaks and in dips. Those at the Fermi level are averaged over about 0.1 eV, so beside a steep edge they take in its tail.", "The rest of the states lies in shells that aren't named, such as most elements' outer s, or in no orbital, as between the atoms. Most metals' empty p shells aren't projected on, so their neighbours' counts and shares take in part of that weight.", "The empty d shell of Ca is projected on for the shares, and not for the counts.", "The d shell of Ca is wide enough to take in part of the neighbours' states, so its weight at the Fermi level can be too high.", "These states are calculated without spin–orbit coupling, which would split Bi 6p."], "caution": "The crystal's structure or ground state is in some doubt; see the notes after the results.", "values": {"filled_shells": {"Bi 6s": {"electrons_per_atom": 1.8, "centre_eV": -11.28, "lower_mark_eV": -11.5, "upper_mark_eV": -10.7}, "Bi 6p": {"electrons_per_atom": 4.9, "centre_eV": -2.69, "lower_mark_eV": -3.7, "upper_mark_eV": -1.9}, "O 2p": {"electrons_per_atom": 5.4, "centre_eV": -5.11, "lower_mark_eV": -5.2, "upper_mark_eV": -4.8}}, "states_at_the_fermi_level_per_eV_per_atom": 0.31, "mean_states_per_eV_per_atom_in_ranges_from_the_fermi_level": {"−1.5 to 0 eV": 0.067, "−0.3 to 0 eV": 0.2, "0 to 0.3 eV": 0.54, "0 to 1.5 eV": 0.77}, "shares_at_the_fermi_level_percent": {"Ca 3d": 57, "Bi 6p": 7, "Bi 6s": 2, "O 2p": 1, "the rest": 33}, "states_at_the_fermi_level_per_eV_per_atom_of_its_element": {"Ca 3d": 0.3, "Bi 6s": 0.022, "Bi 6p": 0.071, "O 2p": 0.022}}, "structure": {"cell": {"a": 12.204, "b": 14.95, "c": 7.232}, "sites": [["Ca", "4a", 0, 0.0524, 0], ["Ca", "4a", 0, 0.2179, 0.4236], ["Ca", "8b", 0.1427, 0.2579, 0.9844], ["Ca", "8b", 0.1555, 0.4807, 0.4339], ["Bi", "4a", 0, 0.3813, 0.7172], ["Bi", "8b", 0.1782, 0.1064, 0.6616], ["O", "4a", 0, 0.1895, 0.1203]], "relaxed_in": "r²SCAN+rVV10", "starting_structure": "a calculated one from the Alexandria database"}, "ground_state": {"method": "r²SCAN+rVV10", "program": "our DFT code", "energy_above_hull_meV_per_atom": 160, "magnetic_order": "ferromagnetic", "kind_of_order_is_decided_in_this_method": false}, "notes_on_the_results": {"notes": ["Within 1.5 eV of the Fermi level the density of states, per eV and atom and averaged over about 0.1 eV, is highest (1.01) at +0.70 eV. Unaveraged, it is under 0.002, as in a gap or a very light band, from about −1.83 to −0.88 eV.", "The remaining notes are on the crystal's structure and ground state.", "The magnetic order is undecided, since a rougher run with opposed spins, which are slight within the atomic spheres, ended near or below parallel spins and wasn't followed up. DFT often gives a metal weak moments that the real one lacks, so this one's may not be real."]}, "run_times": {"this_property": ["Our DFT code, r²SCAN+rVV10 single point with density of states, 2 runs (20 atoms, 80 k-points, 441-point k-mesh for the density of states, spin-polarised): 5.7 min each on 16 vCPUs (AMD EPYC).", "Of these, the runs added for the analysis of the shells (methods run: r²SCAN+rVV10) used 91 vCPU-minutes.", "Of these, the runs added for the analysis of the Fermi level (methods run: r²SCAN+rVV10) used 92 vCPU-minutes.", "A calculation may also rest on runs that weren't added for it."]}}